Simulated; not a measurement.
{"material": "amorphous In₈₃Sn₁₀Si₇ oxide", "family": "amorphous oxide semiconductors", "design": {"base": "In", "second": "Si", "second_percent": 7, "third": "Sn", "third_percent": 10, "fourth": null, "fourth_percent": 0}, "nominal_atomic_percent": {"In": 32.11, "O": 61.32, "Si": 2.71, "Sn": 3.87}, "method": "The learned potential PET-MAD-S 1.6 cooled 6 melts of about 100 atoms (starting temperature 3100 to 3600 K) at 68 to 78 K/ps, with its pressure corrected to DFT's, to 45% of their starting temperature, and then to 300 K in a few ps. r²SCAN+rVV10 then relaxed each glass's atoms and volume at 0 K. Springs kept the hot anions from pairing. So fast a quench leaves more disorder than a real glass has, and the composition may really crystallise or unmix. VASP then calculated the cells in r²SCAN+rVV10 at one k-point, without spin. A cell counts as relaxed if no force is over 0.15 eV/Å. A learned potential proposes how the ions follow a strain or a field, and directions in which it slides are pinned. That can leave one cell's modulus a fifth too high. The moduli are Voigt's averages, an upper bound. Neighbours are counted within 1.32 times the cation's usual distance to its three nearest anions, and their means are over the cations. The mean bond length averages each kind of bond's median. The formation energy is from the elements' crystals and molecules, whose runs had their own cutoff and k-meshes, with no correction. The electrons' responses are plain r²SCAN's. ε∞ is from our DFT code, by perturbation theory on a 3×3×3 mesh, with the cells as VASP had relaxed them. The ions' part of κ is VASP's, with Born charges from a finite field at one k-point. The spectrum is VASP's, of independent electrons on a 3×3×3 mesh, with the empty bands raised by HSE06's shift. Tauc's line is fitted where α is 30,000 to 200,000 per cm, and no gap is given where it ends well below the cells' lowest transitions. The index is at 633 nm, from our DFT code's ε∞, with that spectrum's dispersion.", "check_against_measurements": {"summary": "Against measurements on dense films and bulk glasses of oxides and oxynitrides, this method's mean error, and its root-mean-square error in a change, were: density 1% low and 5% (45 cases); Young's modulus 18% low and 21% (29 cases); index 1% high and 3% (34 cases); dielectric constant κ 3% low and 37% (76 cases); Tauc gap 13% low and 23% (31 cases, and 1 with no value). Over amorphous materials of all sorts, they were 1% high and 2% for 50 bond lengths, and 1% high and 13% for 53 coordination numbers. No formation energy or thermal conductivity was compared. Those cases had ε∞ from VASP's finite field at one k-point, so the index and κ with our DFT code's ε∞ haven't been compared with measurements.", "properties": {"density": {"bar": "met", "least_change_taken_as_resolved": "12%"}, "Young's modulus": {"bar": "missed, with an error in a change of 21% (23% among films), against a bar of 11% and 64% for predicting no change", "least_change_taken_as_resolved": "26%"}, "refractive index": {"bar": "missed, with an error in a change of 4.1% among films, against a bar of 3.5% and 19% for predicting no change", "least_change_taken_as_resolved": "7%"}, "dielectric constant κ": {"bar": "missed, with an error in a change of 37% (45% among films), against a bar of 15% and 90% for predicting no change", "least_change_taken_as_resolved": "57%"}, "mean bond length": {"bar": "missed, with an error in a change of 2.7% among films, against a bar of 2% and 22% for predicting no change", "least_change_taken_as_resolved": "4%"}, "mean coordination number": {"bar": "missed, with an error in a change of 13% (15% among films), against a bar of 10% and 69% for predicting no change", "least_change_taken_as_resolved": "17%"}}}, "density_g_per_cm3": {"mean": 6.594, "standard_error": 0.043, "cells": 6}, "youngs_modulus_gpa": {"mean": 107.7, "standard_error": 4.305, "cells": 6}, "refractive_index": {"mean": 2.139, "standard_error": 0.011, "cells": 4}, "static_dielectric_constant": {"mean": 15.292, "standard_error": 0.284, "cells": 4}, "mean_coordination": {"mean": 5.537, "standard_error": 0.044, "cells": 6}, "mean_bond_length_angstrom": {"mean": 2.124, "standard_error": 0.005, "cells": 6}, "formation_energy_ev_per_atom": {"mean": -1.877, "standard_error": 0.009, "cells": 6}, "reuss_lower_bound_on_youngs_modulus_gpa": 101.337, "neighbours": {"In": {"O": {"number": 5.63, "median_distance_angstrom": 2.159}}, "O": {"In": {"number": 2.954, "median_distance_angstrom": 2.159}, "Si": {"number": 0.175, "median_distance_angstrom": 1.635}, "Sn": {"number": 0.366, "median_distance_angstrom": 2.075}}, "Si": {"O": {"number": 4.0, "median_distance_angstrom": 1.635}}, "Sn": {"O": {"number": 5.826, "median_distance_angstrom": 2.075}}}, "notes_on_the_results": {"remarks": ["HSE06's highest filled and lowest empty levels at Γ, which may be a defect's, lie 2.23, 2.13, 2.23, 2.13 eV apart in the cells. It puts the six levels on each side of the gap 1.07 eV further apart, on average, than r²SCAN does.", "No Tauc gap is given, since the fitted line ends below the cells' lowest transitions.", "The cells' own indices are 2.132, 2.169, 2.121, 2.133, and those cells' mean density is 6.571 g/cm³."]}, "run_times": ["r²SCAN response to a field in our DFT code, 4 runs (98 to 101 atoms): 26 to 30 s each on one H100."]}